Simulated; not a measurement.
{"formula": "SrRhAl6", "space_group": "P4/mmm", "property": "plasma frequency and Fermi velocity", "method": {"name": "r²SCAN", "program": "The DFT code and BoltzTraP2 26.3.1", "known_error": "In our tests on 28 metals, its plasma frequencies missed the measured ones by 13% in the median and were mostly too high, most of all in the magnets Fe and FeSn, at 1.7 and 2.6 times the measured."}, "notes": ["BoltzTraP2 interpolated the bands from 324 irreducible k-points. The sums over the Fermi surface are at 300 K, without spin–orbit coupling. The plasma frequency is Drude's, unscreened. All electrons are taken to have one mean free path λ, which isn't calculated. Correlations that make electrons heavier are left out."], "values": {"plasma_frequency_eV": 5.14, "rms_fermi_velocity_1e5_m_per_s": 7.73, "resistivity_times_mean_free_path_1e-16_ohm_m2": 15.2, "lowest_plasma_frequency_eV": 3.93, "highest_plasma_frequency_eV": 5.64, "resistivity_times_mean_free_path_along_best_axis_1e-16_ohm_m2": 12.6, "resistivity_times_mean_free_path_along_worst_axis_1e-16_ohm_m2": 25.2}, "structure": {"cell": {"a": 4.292, "c": 8.56}, "sites": [["Sr", "1a", 0, 0, 0], ["Rh", "1b", 0, 0, 0.5], ["Al", "2h", 0.5, 0.5, 0.1506], ["Al", "4i", 0, 0.5, 0.341]], "relaxed_in": "r²SCAN", "starting_structure": "a calculated one from the Alexandria database"}, "ground_state": {"method": "r²SCAN", "program": "dft", "energy_above_hull_meV_per_atom": 55, "magnetic_order": "none"}, "notes_on_the_results": {"notes": ["The plasma frequency is 5.64 eV in the ab plane and 3.93 along c, with a root mean square of 5.14. On their own k-mesh, these sums have 0.33 states per eV and atom at the Fermi level.", "The resistivity times λ is 12.6 × 10⁻¹⁶ Ω m² in the ab plane and 25.2 along c, with a harmonic mean of 15.2."]}, "run_times": {"this_property": ["r²SCAN single point with band energies, 2 runs (8 atoms, 294 k-points): 10 s (bands at 60 k-points) and 11 s (bands at 135 k-points) on 4 vCPUs (AMD EPYC).", "r²SCAN single point with band energies, 3 runs (8 atoms, 294 k-points): from 4 s (bands at 324 k-points) to 8 s (bands at 320 k-points) on 16 vCPUs (AMD EPYC), summing to 18 s.", "BoltzTraP2, band interpolation and Boltzmann transport, 3 runs (8 atoms): from 9 s (4 bands, 60 irreducible k-points) to 12 s (5 bands, 135 irreducible k-points) on 4 vCPUs (AMD EPYC), summing to 32 s.", "Together these used 8.3 vCPU-minutes."]}}